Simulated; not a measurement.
{"formula": "CsKThF6", "space_group": "P-31c", "property": "orbital make-up of the electronic states", "method": {"name": "r²SCAN, with Löwdin's projections of the states", "program": "our DFT code", "known_error": "In our tests on 61 crystals, our DFT code and VASP agreed within 0.05 eV on a centre and 1 point on a share nine times in ten, but another choice of orbitals often changes a share by 10 to 60% of itself, and typically moves a centre by 0.1 eV, or by 0.3 for an early metal's d and 0.7 for a metal's p."}, "notes": ["Our DFT code projects the states on free atoms' orbitals, made orthogonal by Löwdin's method, and our own script averages over energy, so counts and shares are approximate.", "A shell's centre is the mean energy of the middle 80% of its filled states, over all its element's atoms, and its marks are the means around their 10% and 90% points. Its count includes its share of the bonds, so a formally empty shell has one too.", "What a shell has below the lowest energy that is counted, as in the 2s bands of N, O and F, is left out, so its count can be short.", "Energies are from the valence-band top, and states are counted down to −12 eV, or −17 for Cs 5p and K 3p. A shell may have gaps between its marks, so its centre is a mean and needn't be a level. Weight in a distant band can pull a mark far out, and the centre too.", "The shares of the highest filled and the lowest empty state are means over any states that are degenerate with them. Those within 0.3 eV can differ, since a flatter band nearby can outweigh that state.", "In reality the 5f states of Th are much changed by spin–orbit coupling and by correlation, which are left out, so their figures are only a rough guide.", "The empty d shell of Cs isn't projected on, so the other atoms' shares take in part of that weight.", "The d shell of Th is wide enough to take in part of the neighbours' states, so its weight in the filled states can be too high.", "The f shell of Th is empty in the free atom, so its count is mixed in from other states, and its weight in the filled states depends much on the projection.", "These states are calculated without spin–orbit coupling, which would split Cs 5p, Th 5f and Th 6d.", "The remaining notes are on the crystal's structure and ground state.", "The gap of a halide in r²SCAN is typically 25 to 35% too narrow, by our tests.", "With spin–orbit coupling a gap in r²SCAN is usually too narrow, so it needn't be nearer the real one than the gap without."], "caution": "Some of these results are doubtful; see the notes after them.", "values": {"filled_shells": {"Cs 5p": {"electrons_per_atom": 6.0, "centre_eV": -4.13, "lower_mark_eV": -4.2, "upper_mark_eV": -3.3}, "K 3p": {"electrons_per_atom": 6.0, "centre_eV": -9.28, "lower_mark_eV": -9.3, "upper_mark_eV": -9.3}, "Th 6d": {"electrons_per_atom": 1.1, "centre_eV": -1.59, "lower_mark_eV": -2.0, "upper_mark_eV": -1.3}, "Th 5f": {"electrons_per_atom": 0.6, "centre_eV": -0.83, "lower_mark_eV": -1.1, "upper_mark_eV": -0.2}, "F 2p": {"electrons_per_atom": 5.6, "centre_eV": -0.92, "lower_mark_eV": -1.8, "upper_mark_eV": -0.2}}, "shares_within_0.3_eV_of_the_valence_band_top_percent": {"F 2p": 89, "Th 5f": 2, "the rest": 9}, "shares_within_0.3_eV_of_the_conduction_band_bottom_percent": {"Th 5f": 2, "Th 6d": 1, "F 2p": 1, "the rest": 96}, "shares_of_the_highest_filled_state_percent": {"F 2p": 88, "Th 5f": 2, "the rest": 11}, "shares_of_the_lowest_empty_state_percent": {"Th 5f": 1, "Th 6d": 1, "the rest": 97}}, "structure": {"cell": {"a": 6.766, "c": 11.459}, "sites": [["Cs", "2b", 0, 0, 0], ["K", "2c", "1/3", "2/3", 0.25], ["Th", "2d", "2/3", "1/3", 0.25], ["F", "12i", 0.0455, 0.3955, 0.646]], "relaxed_in": "r²SCAN", "starting_structure": "a calculated one from the Alexandria database"}, "ground_state": {"method": "r²SCAN", "program": "our DFT code", "energy_above_hull_meV_per_atom": 123, "magnetic_order": "none"}, "notes_on_the_results": {"notes": ["The highest energy at which Cs 5p holds most of the states is −4.06 eV, and the next band begins 2.00 eV above that. The highest energy at which K 3p holds most of the states is −9.26 eV, and the next band begins 5.05 eV above that.", "The rest of the states lies in shells that aren't named, such as most elements' outer s, or in no orbital, as between the atoms. At the conduction-band bottom it is so large that the named shells are a poor description. Most metals' empty p shells aren't projected on, so their neighbours' counts and shares take in part of that weight."]}, "run_times": {"this_property": ["Our DFT code, r²SCAN single point with density of states (18 atoms, 75 k-points, 500-point k-mesh for the density of states): 66 s on 16 vCPUs (Intel Xeon)."]}}